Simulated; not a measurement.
{"formula": "Ca2HfTiO6", "space_group": "P2_1/c", "property": "band gap", "method": {"name": "HSE06, without phonons or spin–orbit coupling, but for the values that name the coupling", "program": "dft"}, "notes": ["The change that spin–orbit coupling makes to the gap is from HSE06 made self-consistent with it."], "values": {"band_gap_eV": 4.64, "gap_type": "direct", "valence_top_at": "Γ", "conduction_bottom_at": "Γ", "least_direct_gap_eV": 4.64, "band_gap_with_spin_orbit_eV": 4.6, "least_direct_gap_with_spin_orbit_eV": 4.6}, "structure": {"cell": {"a": 5.458, "b": 5.6, "c": 9.501, "beta": 124.85}, "sites": [["Ca", "4e", 0.2618, 0.0479, 0.7501], ["Hf", "2a", 0, 0, 0], ["Ti", "2d", 0.5, 0, 0.5], ["O", "4e", 0.1656, 0.0288, 0.2572], ["O", "4e", 0.2587, 0.6991, 0.0477], ["O", "4e", 0.3524, 0.2117, 0.0489]], "relaxed_in": "r²SCAN", "starting_structure": "a calculated one from the Alexandria database"}, "ground_state": {"method": "r²SCAN", "program": "dft", "energy_above_hull_meV_per_atom": 12, "band_gap_eV": 3.46, "band_gap_with_spin_orbit_eV": 3.44, "magnetic_order": "none"}, "notes_on_the_results": {"on_the_method": {"known_error": "In our tests on 35 oxides of early transition metals to which it gave over 4 eV, HSE06's gap was always wider than the measured one, mostly an edge of absorption, by 1.0 eV on average."}}, "run_times": {"this_property": ["HSE06 single point with band energies (20 atoms, 24 k-points, bands at 4 k-points): 28 s on 16 vCPUs (AMD EPYC).", "HSE06 single point (20 atoms, 18 k-points): 13 s on 16 vCPUs (AMD EPYC).", "HSE06+SOC single point (20 atoms, 18 k-points): 81 s on 16 vCPUs (AMD EPYC).", "Together these used 33 vCPU-minutes."]}}